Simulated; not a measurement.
{"formula": "Ca2Ru2Ga3", "space_group": "C2/m", "property": "orbital make-up of the electronic states", "method": {"name": "r²SCAN, with Löwdin's projections of the states", "program": "our DFT code", "known_error": "In our tests on 61 crystals, our DFT code and VASP agreed within 0.05 eV on a centre and 1 point on a share nine times in ten, but another choice of orbitals often changes a share by 10 to 60% of itself, and typically moves a centre by 0.1 eV, or by 0.3 for an early metal's d and 0.7 for a metal's p."}, "notes": ["Our DFT code projects the states on free atoms' orbitals, made orthogonal by Löwdin's method, and our own script averages over energy, so counts and shares are approximate.", "A shell's centre is the mean energy of the middle 80% of its filled states, over all its element's atoms, and its marks are the means around their 10% and 90% points. Its count includes its share of the bonds, so a formally empty shell has one too.", "Energies are from the Fermi level, and states are counted down to −12 eV, or −17 for Ga 4s and Ga 4p. A shell may have gaps between its marks, so its centre is a mean and needn't be a level. Weight in a distant band can pull a mark far out, and the centre too.", "Densities of states are of both spins, and are converged to about 5%, except beside narrow peaks and in dips. Those at the Fermi level are averaged over about 0.1 eV, so beside a steep edge they take in its tail.", "The rest of the states lies in shells that aren't named, such as most elements' outer s, or in no orbital, as between the atoms. Most metals' empty p shells aren't projected on, so their neighbours' counts and shares take in part of that weight.", "The empty d shell of Ca is projected on for the shares, and not for the counts.", "The d shell of Ca is wide enough to take in part of the neighbours' states, so its weight at the Fermi level can be too high."], "structure": {"cell": {"a": 10.57, "b": 3.894, "c": 7.454, "beta": 116.16}, "sites": [["Ca", "4i", 0.3599, 0, 0.2334], ["Ru", "4i", 0.3742, 0, 0.7947], ["Ga", "2a", 0, 0, 0], ["Ga", "4i", 0.1554, 0, 0.4447]], "relaxed_in": "r²SCAN", "starting_structure": "a calculated one from the Open Quantum Materials Database"}, "values": {"filled_shells": {"Ru 4d": {"electrons_per_atom": 7.7, "centre_eV": -1.79, "lower_mark_eV": -3.8, "upper_mark_eV": -0.6}, "Ga 4s": {"electrons_per_atom": 1.2, "centre_eV": -6.51, "lower_mark_eV": -8.8, "upper_mark_eV": -2.5}, "Ga 4p": {"electrons_per_atom": 2.3, "centre_eV": -2.78, "lower_mark_eV": -6.4, "upper_mark_eV": -0.6}}, "states_at_the_fermi_level_per_eV_per_atom": 0.5, "mean_states_per_eV_per_atom_in_ranges_from_the_fermi_level": {"−1.5 to 0 eV": 0.93, "−0.3 to 0 eV": 0.55, "0 to 0.3 eV": 0.53, "0 to 1.5 eV": 0.44}, "shares_at_the_fermi_level_percent": {"Ru 4d": 51, "Ga 4p": 28, "Ca 3d": 10, "Ga 4s": 3, "the rest": 8}, "states_at_the_fermi_level_per_eV_per_atom_of_its_element": {"Ca 3d": 0.18, "Ru 4d": 0.89, "Ga 4s": 0.037, "Ga 4p": 0.33}}, "ground_state": {"method": "r²SCAN", "program": "our DFT code", "energy_above_hull_meV_per_atom": 53, "magnetic_order": "none"}, "notes_on_the_results": {"notes": ["Within 1.5 eV of the Fermi level the density of states, per eV and atom and averaged over about 0.1 eV, is highest (1.92) at −1.35 eV. It stays above half of that from −1.98 to −1.18 eV, which reaches beyond those 1.5 eV. Within 1.5 eV of the Fermi level it is lowest (0.38) at +1.15 eV."]}, "run_times": {"this_property": ["Our DFT code, r²SCAN single point with density of states, 2 runs (7 atoms, 10×10×10 k-mesh, 19×19×19 k-mesh for the density of states): 65 to 77 s each on 16 vCPUs (AMD EPYC).", "Of these, the runs added for the analysis of the shells (methods run: r²SCAN) used 17 vCPU-minutes.", "Of these, the runs added for the analysis of the Fermi level (methods run: r²SCAN) used 21 vCPU-minutes.", "A calculation may also rest on runs that weren't added for it."]}}